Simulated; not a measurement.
{"subject": "Diffusion of one F adatom on Fe(110)", "series": ["Adatoms on Fe(110), in which the adatom changes", "F adatoms on metals' bcc (110) faces, in which the substrate's metal changes"], "substrate": "The cell has Fe₆₄ and one adatom, in 9.91 × 9.91 Å at 109°, and is 21.6 Å high. It was cut from the bcc crystal (a = 2.861 Å in RPBE), with close-packed rows along x, and its lowest 32 atoms are held. In RPBE the slab's moments of over 0.3 μB are all parallel. The clean slab was relaxed in each semilocal method, also from one random shake, which found nothing lower by over 0.02 eV. No other reconstruction was tried, whatever the real face does.", "method": {"RPBE": "Plane-wave PAW in the DFT code, with a cutoff of 510 eV (the middle of a smooth one), 3 × 3 k-points centred on Γ, Gaussian smearing of 0.15 eV extrapolated to zero, and a dipole correction. Spin is collinear, with a free moment. Each site and saddle is converged to 0.03 eV/Å on DFT's own forces, and each saddle's DFT curvature along its path is negative or nearly zero, unless a doubt says otherwise. Forces had an SCF tolerance of 1e-6 eV an atom, which is looser than the default. Each energy had the default, and the program's search for lower electronic states. In a magnetic slab that search keeps the order of the slab's moments.", "r²SCAN+rVV10": "Converged in the same way at its own lattice constant (-0.2%), with a cutoff of 570 eV. Its points began at RPBE's, and it had no search of its own for other sites or paths.", "search": "The learned potential PET-MAD-S v1.6.0 and then PET-OMat-S v1.0.0, corrected to this case's 101 RPBE points, proposed the structures. From 6 unlike places it found 58 sites and traced 55 paths between sites. Exchange with the surface's atoms isn't covered. Every energy here is DFT's, but which sites a saddle joins, and the stability of each point in other directions, rest on that corrected potential.", "left_out": "The energies have no zero-point or thermal part, and no spin–orbit coupling. The cell is neutral, and the surface has no defects but those named."}, "known_errors": ["Against 87 measured barriers on flat faces, mostly of metals, r²SCAN+rVV10's median error is 26% (0.08 eV), more often too high than too low, which misses our mark of 20%. Between cases that share an adatom or a substrate and differ by over 0.1 eV, it has the right order in 169 of 186 pairs, with a mean error of 47% of the mean difference. The measurements have errors too, and those of different laboratories sometimes differ severalfold. On the 67 that all three have, the median errors are 25% in r²SCAN+rVV10, 26% in PBEsol and 19% in RPBE.", "Against 26 measured adsorption energies of metal atoms, nearly all on metals, r²SCAN+rVV10's median error is 26% (0.53 eV; always guessing the measured median gives 15%), and it binds too strongly in 21. That misses our mark of 10%.", "A harder search from other starts, begun on another potential, was made for 24 random cases of this sort. It changed none of 31 barriers by over 0.03 eV, and 2 more had a value in only one of the searches. Rearranged structures are only met by chance, and it met one over 0.1 eV below the usual search's lowest in 1 of those cases. In one its lowest site was 1.6 eV (20%) higher.", "In 15 random cases on flat metals, two more layers with a finer k-mesh and more vacuum changed barriers by a mean of 0.01 eV (2% of their mean size) and at most 0.03 eV, and adsorption energies by a mean of 0.04 eV (1% or less of their mean size) and at most 0.14 eV. In 1 case the larger cell gave no barrier. In one more the two cells' lowest sites were unlike structures, 2.8 eV apart.", "In 11 random cases on flat metals, a wider cell changed barriers by a mean of 0.01 eV (3% of their mean size) and at most 0.07 eV, and adsorption energies by a mean of 0.04 eV (1% of their mean size) and at most 0.11 eV. In one more the two cells' lowest sites were unlike structures, 1.1 eV apart."], "meanings": "An adsorption energy is from the clean slab and the free atom, and is negative where the atom binds. A barrier for hopping is the highest saddle on the lowest route that was found from the adatom's lowest site to a copy of it, less that site's energy. A structure counts as rearranged, and not as a site, if an atom of the slab has left its place, or if the adatom lies over 2 Å below where it would touch the slab from above (by covalent radii).", "doubts": ["Some of these results are doubtful; see the notes after them."], "energies_eV": {"adsorption energy": {"RPBE": -4.411, "r²SCAN+rVV10": -5.187}}, "not_found": ["RPBE has no barrier for hopping in the easiest direction, as its search ended with no route whose site and highest saddle it had both matched to converged ones."], "sites_and_saddles_in_RPBE": {"lowest site": {"place": "0.3 Å from a threefold site", "nearest_neighbours_A": "2 Fe at 2.09, 1 Fe at 2.21", "height_over_the_clean_slab's_outermost_atom_A": 1.47, "most_displaced_atom_of_the_slab": "Fe, by 0.09 Å", "adatom's_Bader_charge_e": -0.73, "adatom's_Hirshfeld_moment_muB_along_the_top_layer's": 0.14, "change_in_the_work_function_eV": 0.08, "atoms_around_the_adatom_A": "F 0.00 0.00 0.00; Fe 1.19 0.99 -1.41; Fe -0.53 -1.45 -1.41; Fe -1.36 0.96 -1.44; Fe 2.02 -1.43 -1.51; Fe 0.33 -0.23 -3.48; Fe 0.33 3.30 -1.50; Fe -3.00 -1.41 -1.50; Fe 3.64 0.94 -1.48; Fe 0.33 -3.75 -1.48; Fe -0.50 2.10 -3.50; Fe -2.14 -0.23 -3.50; Fe -2.16 3.27 -1.48; Fe -3.81 0.94 -1.48"}}, "clean_surface": {"work_function_eV": {"RPBE": 4.62, "r²SCAN+rVV10": 4.99}, "top_layer's_d_band_centre_from_the_Fermi_level_eV": {"RPBE": {"Fe": -0.7}}, "largest_Hirshfeld_moment_of_an_atom_muB": {"RPBE": 2.73, "r²SCAN+rVV10": 2.88}}, "free_atom": {"moment_muB": {"RPBE": 1.0, "r²SCAN+rVV10": 1.0}}, "notes_on_the_results": {"doubts": ["The search in RPBE stopped at its limit of paths or time, with rival routes untraced, so a barrier may be too high."]}, "run_times": ["r²SCAN+rVV10 relaxation of a bulk metal in the DFT code (1 atoms): 10 s on 8 vCPUs (AMD EPYC).", "r²SCAN+rVV10 relaxation of a clean slab (64 atoms): 313 s on 16 vCPUs (AMD EPYC).", "RPBE relaxation of a bulk metal in the DFT code (1 atoms): 7 s on 8 vCPUs (AMD EPYC).", "RPBE relaxation of a clean slab, 2 runs (64 atoms): 170 to 349 s each on 16 vCPUs (Intel Xeon).", "search for sites and paths on the learned potential PET-MAD-S v1.6.0 (65 atoms): 1,022 s on 8 vCPUs (Intel Xeon).", "RPBE single points that steer the search in the DFT code, 19 runs (65 atoms): 12 to 41 s each on one H100.", "search for sites and paths on the learned potential PET-MAD-S v1.6.0, corrected to the DFT points so far (65 atoms): 5,550 s on 8 vCPUs (Intel Xeon).", "search for sites and paths on the learned potential PET-MAD-S v1.6.0, corrected to the DFT points so far (65 atoms): 875 s on 16 vCPUs (Intel Xeon).", "RPBE points that settle a minimum, and its search for lower states, in the DFT code, 4 runs (65 atoms): 64 to 113 s each on one H100.", "search for sites and paths on the learned potential PET-OMat-S v1.0.0, corrected to the DFT points so far (65 atoms): 12,848 s on 8 vCPUs (AMD EPYC).", "RPBE points that settle a saddle, and its search for lower states, in the DFT code, 4 runs (65 atoms): 35 to 65 s each on one H100.", "search for sites and paths on the learned potential PET-OMat-S v1.0.0, corrected to the DFT points so far (65 atoms): 23,031 s on 16 vCPUs (AMD EPYC).", "RPBE single point of a clean slab, with the search for lower states, in the DFT code (64 atoms): 21 s on one H100.", "RPBE states of a free atom in the DFT code (1 atoms): 22 s on 8 vCPUs (AMD EPYC 9755).", "r²SCAN+rVV10 single point of a clean slab, with the search for lower states, in the DFT code (64 atoms): 31 s on one H100.", "r²SCAN+rVV10 states of a free atom in the DFT code (1 atoms): 36 s on 8 vCPUs (AMD EPYC).", "r²SCAN+rVV10 points that settle a minimum, and its search for lower states, in the DFT code (65 atoms): 128 s on one H100."]}